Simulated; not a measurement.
{"formula": "KYbW2O8", "space_group": "C2/c", "property": "a calculation that gave no result", "of": "the optical frequencies, with the atoms that move in each", "method": {"name": "lattice dynamics at Γ, starting from the crystal as relaxed in vdW-DF2", "program": "VASP 6.6.1", "in_general": "The harmonic frequencies at the zone centre of the primitive cell are calculated in the ground state's own method and magnetic order, for a metal or an insulator. They leave out the longitudinal shift, anharmonicity and the rest of the zone, so they can't show that a crystal is stable. Against 15 or more crystals' measurements, r²SCAN's and HSE06's highest frequency was typically 2 or 3% off, more if soft. Our DFT code gives the force constants, or VASP the forces on displaced atoms, from which our own scripts take them. The scripts impose the crystal's symmetry and the acoustic sum rule, and find the modes."}, "notes": ["Its times may leave out other runs that it had begun."], "structure": {"cell": {"a": 11.014, "b": 10.523, "c": 7.746, "beta": 131.47}, "sites": [["K", "4e", 0, 0.2035, 0.25], ["Yb", "4e", 0, 0.7739, 0.25], ["W", "8f", 0.1976, 0.5033, 0.7371], ["O", "8f", 0.0217, 0.3916, 0.9659], ["O", "8f", 0.1289, 0.0876, 0.689], ["O", "8f", 0.1929, 0.4222, 0.4442], ["O", "8f", 0.2178, 0.1536, 0.1201]], "relaxed_in": "vdW-DF2", "starting_structure": "a calculated one from the Materials Project"}, "notes_on_the_results": {"notes": ["It was stopped before it finished."]}, "run_times": {"this_calculation": ["VASP, vdW-DF2 forces in one displaced cell for Γ phonons, unfinished (24 atoms, 5×5×5 k-mesh, spin-polarised): 4.0 h on 16 vCPUs (Intel Xeon)."]}}